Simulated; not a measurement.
{"formula": "BiZnO2F", "space_group": "P4mm", "property": "Seebeck coefficient against doping and temperature", "of": {"carriers": "holes"}, "method": {"name": "Boltzmann equation at a constant relaxation time, on HSE06's bands with spin–orbit coupling, as our own script fitted them to its levels and r²SCAN's", "program": "The DFT code and BoltzTraP2 26.3.1", "known_error": "In our only tests with gaps over 1 eV in r²SCAN, on three oxides and TiCoSb, whose gaps reach 2.2 eV, it fell short of all 14 measured coefficients, typically by a third."}, "notes": ["BoltzTraP2 interpolated the bands from 232 k-points that symmetry leaves distinct, and misses further points near the edges by about 1 meV.", "Each mass is that of one parabolic band with as many holes and the same conductivity or Seebeck coefficient.", "While one sign of carrier conducts, the coefficient depends on how the relaxation time changes with energy, and not on its length. The second set of values has scattering in proportion to the density of states, which in doped crystals missed measurements by more, nearly always falling short, and sometimes had the wrong sign.", "The highest power factor is sought among the dopings of 10¹⁷ to 10²¹ per cm³ that give the coefficient the carriers' own sign, and leave the Fermi level within 0.5 eV of the gap.", "Doping only moves the Fermi level in the static crystal's bands, which is crude at 10²¹ per cm³. Phonon drag and polarons are left out, and whether the crystal can be so doped or so heated isn't calculated.", "The remaining notes are on the crystal's structure and ground state.", "The gap of an oxide of Zn, Cd, In or tetravalent Sn in r²SCAN is often half the real one.", "With spin–orbit coupling a gap in r²SCAN is usually too narrow, so it needn't be nearer the real one than the gap without."], "caution": "Some of these results are doubtful; see the notes after them.", "structure": {"cell": {"a": 3.823, "c": 4.951}, "sites": [["Bi", "1a", 0, 0, 0], ["Zn", "1b", 0.5, 0.5, 0.3766], ["O", "2c", 0.5, 0, 0.2331], ["F", "1b", 0.5, 0.5, 0.7693]], "relaxed_in": "r²SCAN", "starting_structure": "a calculated one from the Open Quantum Materials Database"}, "values": {"net_doping_per_cm3": [1e+18, 1e+19, 1e+20, 1e+21], "seebeck_coefficient_microvolt_per_K": {"300 K": [606, 408, 210, 45], "600 K": [667, 469, 270, 85], "900 K": [704, 505, 307, 117]}, "seebeck_coefficient_with_scattering_by_density_of_states_microvolt_per_K": {"300 K": [600, 402, 204, 38], "600 K": [657, 459, 261, 72], "900 K": [690, 491, 293, 98]}, "seebeck_coefficient_by_axis_microvolt_per_K": {"a": {"300 K": [606, 408, 210, 45], "600 K": [667, 468, 270, 85], "900 K": [704, 505, 307, 117]}, "c": {"300 K": [609, 413, 232, 83], "600 K": [725, 527, 332, 145], "900 K": [796, 603, 406, 224]}}, "conductivity_over_relaxation_time_1e18_per_ohm_m_s": {"300 K": [0.025, 0.25, 2.5, 23], "600 K": [0.024, 0.24, 2.4, 22], "900 K": [0.023, 0.23, 2.3, 21]}, "conductivity_over_relaxation_time_by_axis_1e18_per_ohm_m_s": {"a": {"300 K": [0.038, 0.38, 3.8, 34], "600 K": [0.036, 0.36, 3.6, 33], "900 K": [0.035, 0.35, 3.4, 32]}, "c": {"300 K": [1.8e-05, 0.00017, 0.0017, 0.03], "600 K": [2.2e-05, 0.00022, 0.0023, 0.034], "900 K": [2.9e-05, 0.0003, 0.0031, 0.043]}}, "fermi_level_below_the_valence_band_top_eV": {"300 K": [-0.13, -0.07, 0.0, 0.15], "600 K": [-0.3, -0.18, -0.05, 0.15], "900 K": [-0.48, -0.3, -0.12, 0.13]}, "conductivity_mass_in_electron_masses": {"300 K": [1.1, 1.1, 1.1, 1.2], "600 K": [1.2, 1.2, 1.2, 1.3], "900 K": [1.2, 1.2, 1.2, 1.3]}, "seebeck_mass_in_electron_masses": {"300 K": [2.4, 2.4, 2.3, 1.5], "600 K": [1.9, 1.9, 1.9, 1.5], "900 K": [1.7, 1.7, 1.7, 1.5]}, "highest_power_factor_over_relaxation_time_1e10_W_per_m_K2_s": {"300 K": 12, "600 K": 22, "900 K": 33}, "doping_at_that_power_factor_per_cm3": {"300 K": 2e+20, "600 K": 3e+20, "900 K": 5e+20}, "seebeck_coefficient_at_that_power_factor_microvolt_per_K": {"300 K": 171, "600 K": 170, "900 K": 171}, "gap_of_these_bands_eV": 2.4}, "ground_state": {"method": "r²SCAN", "program": "dft", "energy_above_hull_meV_per_atom": 27, "magnetic_order": "none"}, "notes_on_the_results": {"notes": ["The bands are r²SCAN's, corrected by a fit to HSE06's own levels at 63 k-points. Near the edges the fit misses a point that is left out of it by about 3 meV, on average.", "The bands have a gap of 2.40 eV, against a gap of 1.34 eV in r²SCAN with spin–orbit coupling.", "Within 0.3 eV of their top, the valence bands have maxima at M (one valley). Valleys with a barrier of under 15 meV between them count as one.", "The values without an axis are for grains of all orientations side by side. It can conduct under 5% as well along c as it does at best, so the coefficient there is of little use."]}, "run_times": {"this_property": ["r²SCAN+SOC single point with band energies, 6 runs (5 atoms, 150 k-points): from 10 s (bands at 4 k-points) to 17 s (bands at 60 k-points) on 4 vCPUs (Intel Xeon), summing to 77 s.", "r²SCAN+SOC single point with band energies (5 atoms, 150 k-points, bands at 111 k-points): 10 s on 16 vCPUs (Intel Xeon).", "Gaussian-process model of a hybrid's correction to the bands, 3 runs: 1 s each on 4 vCPUs (AMD EPYC), summing to 3 s.", "HSE06+SOC single point with band energies, 2 runs (5 atoms, 64 k-points, light settings): 21 s (bands at 28 k-points) and 33 s (bands at 20 k-points) on 16 vCPUs (Intel Xeon).", "BoltzTraP2, band interpolation and Boltzmann transport (5 atoms, 6 bands, 232 irreducible k-points): 14 s on 4 vCPUs (AMD EPYC).", "BoltzTraP2, band interpolation and search for valleys (5 atoms, 6 bands, 232 irreducible k-points): 12 s on 4 vCPUs (AMD EPYC).", "Together these used 24 vCPU-minutes."]}}